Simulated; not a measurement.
{"formula": "Ag2HgSiSeS3", "space_group": "Cm", "property": "Seebeck coefficient against doping and temperature", "of": {"carriers": "electrons"}, "method": {"name": "Boltzmann equation at a constant relaxation time, on r²SCAN's bands with spin–orbit coupling", "program": "The DFT code and BoltzTraP2 26.3.1", "known_error": "In our tests on 18 doped crystals with gaps under 1 eV in r²SCAN, it missed 76 measured coefficients by 24 μV/K in the median, and nine in ten by under 100."}, "notes": ["BoltzTraP2 interpolated the bands from 407 k-points that symmetry leaves distinct, and misses further points near the edges by about 1 meV.", "Each mass is that of one parabolic band with as many electrons and the same conductivity or Seebeck coefficient. Those are of the electrons alone, and count the undoped crystal's own among them.", "The values without an axis are for grains of all orientations side by side. In so low a symmetry the axes are the conductivity's principal ones, which are found anew at each doping and temperature.", "While one sign of carrier conducts, the coefficient depends on how the relaxation time changes with energy, and not on its length. The second set of values has scattering in proportion to the density of states, which in doped crystals missed measurements by more, nearly always falling short, and sometimes had the wrong sign.", "Doping only moves the Fermi level in the static crystal's bands, which is crude at 10²¹ per cm³. Phonon drag and polarons are left out, and whether the crystal can be so doped or so heated isn't calculated.", "The remaining notes are on the crystal's structure and ground state.", "r²SCAN puts Cu's and Ag's filled d levels too high, so such a compound's gap is typically 0.6 to 1.1 eV too narrow, and can close."], "caution": "Some of these results are doubtful; see the notes after them.", "structure": {"cell": {"a": 8.042, "b": 7.894, "c": 7.048, "beta": 124.17}, "sites": [["Ag", "4b", 0, 0.2235, 0], ["Hg", "2a", 0.4658, 0, 0.4936], ["Si", "2a", 0.9671, 0, 0.4786], ["Se", "2a", 0.3106, 0, 0.7364], ["S", "2a", 0.8572, 0, 0.6923], ["S", "4b", 0.3718, 0.2835, 0.2588]], "relaxed_in": "r²SCAN", "starting_structure": "a calculated one from the Open Quantum Materials Database"}, "values": {"net_doping_per_cm3": [1e+18, 1e+19, 1e+20, 1e+21], "seebeck_coefficient_microvolt_per_K": {"300 K": [-281, -113, -33, null], "600 K": [-374, -190, -72, null], "900 K": [-335, -248, -118, null]}, "seebeck_coefficient_with_scattering_by_density_of_states_microvolt_per_K": {"300 K": [-227, -71, -8, null], "600 K": [-314, -133, -16, null], "900 K": [-329, -178, -31, null]}, "seebeck_coefficient_by_axis_microvolt_per_K": {"best conducting": {"300 K": [-282, -114, -34, null], "600 K": [-376, -192, -77, null], "900 K": [-358, -253, -126, null]}, "second": {"300 K": [-281, -114, -34, null], "600 K": [-375, -191, -75, null], "900 K": [-291, -250, -123, null]}, "third": {"300 K": [-279, -111, -29, null], "600 K": [-370, -185, -60, null], "900 K": [-365, -237, -91, null]}}, "conductivity_over_relaxation_time_1e18_per_ohm_m_s": {"300 K": [0.14, 1.3, 9.5, null], "600 K": [0.13, 1.2, 9.3, null], "900 K": [0.19, 1.1, 8.9, null]}, "conductivity_over_relaxation_time_by_axis_1e18_per_ohm_m_s": {"best conducting": {"300 K": [0.17, 1.6, 12, null], "600 K": [0.16, 1.5, 12, null], "900 K": [0.23, 1.4, 11, null]}, "second": {"300 K": [0.15, 1.4, 10, null], "600 K": [0.14, 1.3, 10, null], "900 K": [0.21, 1.2, 9.6, null]}, "third": {"300 K": [0.1, 0.97, 6.4, null], "600 K": [0.093, 0.88, 6.1, null], "900 K": [0.13, 0.78, 5.5, null]}}, "undoped_seebeck_coefficient_microvolt_per_K": {"600 K": -383, "900 K": -272}, "undoped_seebeck_coefficient_with_scattering_by_density_of_states_microvolt_per_K": {"600 K": -560, "900 K": -369}, "undoped_seebeck_coefficient_by_axis_microvolt_per_K": {"best conducting": {"600 K": -237, "900 K": -321}, "second": {"600 K": -437, "900 K": -174}, "third": {"600 K": -553, "900 K": -362}}, "undoped_conductivity_over_relaxation_time_1e18_per_ohm_m_s": {"600 K": 0.0078, "900 K": 0.12}, "undoped_conductivity_over_relaxation_time_by_axis_1e18_per_ohm_m_s": {"best conducting": {"600 K": 0.0092, "900 K": 0.15}, "second": {"600 K": 0.0091, "900 K": 0.15}, "third": {"600 K": 0.005, "900 K": 0.079}}, "undoped_carriers_of_each_sign_per_cm3": {"600 K": 5.1e+16, "900 K": 9.1e+17}, "fermi_level_above_the_conduction_band_bottom_eV": {"300 K": [-0.02, 0.08, 0.33, null], "600 K": [-0.09, 0.05, 0.31, null], "900 K": [-0.16, 0.0, 0.28, null]}, "conductivity_mass_in_electron_masses": {"300 K": [0.2, 0.21, 0.3, null], "600 K": [0.22, 0.23, 0.3, null], "900 K": [0.25, 0.25, 0.32, null]}, "seebeck_mass_in_electron_masses": {"300 K": [0.19, 0.19, 0.24, null], "600 K": [0.2, 0.2, 0.27, null], "900 K": [0.22, 0.23, 0.32, null]}, "highest_power_factor_over_relaxation_time_1e10_W_per_m_K2_s": {"300 K": 3.1, "600 K": 12, "900 K": 23}, "doping_at_that_power_factor_per_cm3": {"300 K": 3e+20, "600 K": 3e+20, "900 K": 4e+20}, "seebeck_coefficient_at_that_power_factor_microvolt_per_K": {"300 K": -39, "600 K": -72, "900 K": -97}, "with_a_coefficient_of_at_least_100_microvolt_per_K": {"highest_power_factor_over_relaxation_time_1e10_W_per_m_K2_s": {"300 K": 1.7, "600 K": 4.8, "900 K": 21}, "doping_at_that_power_factor_per_cm3": {"300 K": 7e+18, "600 K": 3e+19, "900 K": 3e+20}, "seebeck_coefficient_at_that_power_factor_microvolt_per_K": {"300 K": -134, "600 K": -127, "900 K": -100}}, "gap_of_these_bands_eV": 0.68}, "ground_state": {"method": "r²SCAN", "program": "dft", "energy_above_hull_meV_per_atom": 29, "magnetic_order": "none"}, "notes_on_the_results": {"notes": ["The undoped crystal's own electrons and holes change the coefficient by 10 μV/K or more up to 10¹⁸ per cm³ at 900 K, and the second set's often at heavier doping and lower temperature too. Those values hang on the gap, and on giving electrons and holes the same relaxation time. r²SCAN usually makes a gap too narrow. HSE06 gives these bands a gap of 1.33 eV.", "The bands have a gap of 0.68 eV, against a gap of 0.69 eV without spin–orbit coupling.", "Within 0.3 eV of their bottom, the conduction bands have minima at Γ (one valley).", "The undoped values hang on the gap, and the coefficient above all on the assumption that electrons and holes have the same relaxation time. At 600 K they hold only for a perfect crystal, since a real one's defects can outnumber so few carriers. At 300 K the gap is too wide for the sums to give them.", "A null Seebeck coefficient at one doping is where the Fermi level would lie over 0.5 eV beyond the gap, which wasn't calculated.", "The highest power factor is sought among the dopings of 10¹⁷ to 10²¹ per cm³ that give the coefficient the carriers' own sign, and leave the Fermi level within 0.5 eV of the gap. At 300, 600 and 900 K it is still rising at one of those limits. At 300, 600 and 900 K its coefficient is under 100 μV/K in size, so the carriers' own conduction of heat would leave a poor thermoelectric."]}, "run_times": {"this_property": ["r²SCAN+SOC single point with band energies, 4 runs (8 atoms, 100 k-points): from 17 s (bands at 5 k-points) to 56 s (bands at 221 k-points) on 16 vCPUs (AMD EPYC), summing to 2.4 min.", "BoltzTraP2, band interpolation and Boltzmann transport (8 atoms, 10 bands, 407 irreducible k-points): 23 s on 4 vCPUs (Intel Xeon).", "BoltzTraP2, band interpolation and search for valleys (8 atoms, 10 bands, 407 irreducible k-points): 19 s on 4 vCPUs (Intel Xeon).", "Together these used 41 vCPU-minutes."]}}